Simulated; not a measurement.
{"formula": "TmCoSi", "space_group": "Pnma", "property": "electric field gradients and quadrupole couplings", "method": {"name": "r²SCAN", "program": "our DFT code", "known_error": "In our tests on 74 crystals, none a known magnet or with a U, 83 quadrupole couplings lay typically 10% from the measured ones, but small ones can be far off, and in four salts with nearly degenerate d orbitals Fe's Mössbauer splittings were mostly 1.6 to 3 times too large."}, "notes": ["The gradients are for atoms at rest. Vzz is the tensor's principal value of largest size. A coupling is the size of eQVzz/h, for the isotope's tabulated quadrupole moment Q (Stone, IAEA, INDC(NDS)-0833, 2021).", "The gradients are those of the magnetic state, whose order, uneven filling of the orbitals or slight distortion can give a site a gradient or an asymmetry that the structure's symmetry forbids. Where it makes a site's atoms differ, the largest is given. An NQR line leaves out the hyperfine field of that order, which would split it.", "In our tests on five metals of lanthanides with 4f in the core, each relaxed in both codes, our DFT code's and VASP's gradients at atoms other than the lanthanide and Pt differed by up to a quarter, and small ones and their asymmetries by more.", "Any hyperfine field from the 4f moments of Tm is left out.", "The remaining notes are on the crystal's structure and ground state.", "A real form can lie above another if it is made at high pressure or temperature. DFT can also misrank two forms, as r²SCAN puts rutile above anatase, and hcp Co above bcc.", "Tm is calculated as trivalent, with its 4f electrons held in the core, so their moment and levels are left out. Its PAW file is pslibrary's, regenerated with an added f projector that was set by agreement with VASP.", "r²SCAN puts the magnetic metals Cr, Fe and Co too low in energy beside many of their compounds, so one that has been made can seem unstable, most of all where that element is among its competing phases.", "r²SCAN can give a metal moments that are too large, or that the real one lacks, and can choose the wrong order."], "caution": "Some of these results are doubtful; see the notes after them.", "structure": {"cell": {"a": 6.755, "b": 4.142, "c": 6.869}, "sites": [["Tm", "4c", 0.0173, 0.25, 0.194], ["Co", "4c", 0.3462, 0.25, 0.9327], ["Si", "4c", 0.1969, 0.25, 0.6035]], "relaxed_in": "r²SCAN", "starting_structure": "a calculated one from the Materials Project"}, "values": {"sites": {"Tm": {"Vzz_1e21_V_per_m2": null}, "Co": {"Vzz_1e21_V_per_m2": 4.87, "asymmetry": 0.93, "Vzz_axis": "at 17° to its shortest bond (to Si)", "isotope": "59Co", "quadrupole_coupling_size_MHz": 49.5, "highest_NQR_line_MHz": 9.62}, "Si": {"Vzz_1e21_V_per_m2": 1.48, "asymmetry": 0.68}}}, "ground_state": {"method": "r²SCAN", "program": "our DFT code", "energy_above_hull_meV_per_atom": 9, "magnetic_order_without_4f_moments": "antiferromagnetic"}, "notes_on_the_results": {"notes": ["In 10²¹ V/m², Vzz comes out as +9.27 (asymmetry 0.86) at Tm. That isn't given as a value, since the 4f electrons are frozen as a round shell, which leaves out their own gradient.", "By Löwdin's projections, Co's d orbitals hold 7.92 electrons, and dxy + dx²−y² − (dxz + dyz)/2 − dz² is +0.12, with z along the axis of Vzz. These counts move charge from anions to cations, so they compare only between sites with like neighbours, and to about 0.03 electron. A positive imbalance makes Vzz more positive, but uneven p orbitals, which aren't counted, often outweigh it.", "At Si, a coarser mesh of k-points may change the gradient by up to a quarter, or by 0.04 × 10²¹ V/m² where it is small.", "Where the asymmetry is near 1, Vzz's sign and axis say little.", "The remaining notes are on the crystal's structure and ground state.", "The crystal lies 9 meV per atom above another structure of this formula, one built by analogy with a form of TbCoSi, in space group P4/nmm."]}, "run_times": {"this_property": ["Our DFT code, r²SCAN single point with electric field gradients, 2 runs (12 atoms, spin-polarised): 52 s (450 k-points) and 1.7 min (980 k-points) on 16 vCPUs (AMD EPYC).", "Our DFT code, r²SCAN single point (12 atoms, 450 k-points, spin-polarised): 73 s on 16 vCPUs (AMD EPYC).", "Together these used 61 vCPU-minutes."]}}